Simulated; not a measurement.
{"formula": "Au6ZnGe2", "space_group": "C2/m", "property": "relaxed structure and formation energy", "method": {"name": "r²SCAN", "program": "dft", "known_error": "On alloys and other crystals with few anions or none in our tests, it missed measured formation enthalpies by 0.05 eV per atom and volumes by 1.5% on average. Its competing phases and elements may have used any of our builds. Put on one zero, their energies agreed within 0.13 meV per atom in nine of ten, but about one magnetic run in fifty ended in another state."}, "notes": ["The values with spin–orbit coupling rest on a further run, with no atom moved. All the others leave it out.", "The hull is built from a list of measured and predicted phases of these elements, in the same method. Most of those were relaxed by a learned potential and then loosely by DFT, which in a few left the potential's cell as it was.", "In our tests the cohesive energies of 22 transition metals missed by 0.4 eV per atom on average, and a compound carries its elements' errors in proportion.", "The states at the Fermi level are averaged over about 0.1 eV.", "A label such as Au1 counts that element's sites, in the structure's order.", "The formation energy is relative to fcc Au, hcp Zn and diamond Ge.", "Our list of phases has no other structure of this formula, so none was compared."], "structure": {"cell": {"a": 11.574, "b": 4.738, "c": 7.495, "beta": 127.41}, "sites": [["Au", "4i", 0.1589, 0, 0.8439], ["Au", "4i", 0.3111, 0, 0.3448], ["Au", "4i", 0.4734, 0, 0.1549], ["Zn", "2a", 0, 0, 0], ["Ge", "4i", 0.137, 0, 0.4626]], "relaxed_in": "r²SCAN", "before_relaxation": {"source": "a calculated one from the Alexandria database", "space_group": "C2/m", "cell": {"a": 11.226, "b": 4.845, "c": 7.813, "beta": 128.82}, "sites": [["Au", "4i", 0.1653, 0, 0.8576], ["Au", "4i", 0.3143, 0, 0.3358], ["Au", "4i", 0.4998, 0, 0.1789], ["Zn", "2a", 0, 0, 0], ["Ge", "4i", 0.1485, 0, 0.4854]]}}, "values": {"formation_energy_eV_per_atom": 0.035, "energy_above_hull_meV_per_atom": 101, "cohesive_energy_eV_per_atom": 3.27, "band_gap_eV": 0.0, "states_at_fermi_level_per_eV_per_atom": 0.33, "unenhanced_sommerfeld_coefficient_mJ_per_K2_per_mol_of_atoms": 0.78, "density_g_per_cm3": 14.16, "volume_Å3_per_atom": 18.14, "magnetic_order": "none", "formation_energy_with_spin_orbit_eV_per_atom": 0.032, "band_gap_with_spin_orbit_eV": 0.0, "states_at_fermi_level_with_spin_orbit_per_eV_per_atom": 0.34, "dimensions_of_bonding": 3, "is_polar": false, "nearest_neighbours_Å": {"Au–Ge": 2.65, "Au–Zn": 2.71}, "neighbours": {"Au1": "2 Ge at 2.71 and 2.73 Å, 1 Zn at 2.71 Å and 8 Au at 2.82 to 3.09 Å", "Au2": "3 Ge at 2.65 Å, 5 Au at 2.89 to 3.03 Å and 1 Zn at 2.89 Å", "Au3": "2 Zn at 2.74 Å, 6 Au at 2.74 to 2.99 Å and 2 Ge at 3.03 Å", "Zn": "8 Au (2 at 2.71, 4 at 2.74 and 2 at 2.89 Å) and 2 Ge at 2.80 Å", "Ge": "7 Au at 2.65 to 3.03 Å and 1 Zn at 2.80 Å"}, "shortest_distances_of_other_pairs_Å": {"Ge–Ge": 3.31}, "lowest_mixture_of_other_formulas": [{"formula": "Au3Zn", "space_group": "Cmce", "share_of_atoms": 0.444, "formation_energy_eV_per_atom": -0.149, "structure_is_from": "the Materials Project"}, {"formula": "Au", "share_of_atoms": 0.333}, {"formula": "Ge", "share_of_atoms": 0.222}], "energy_above_that_mixture_meV_per_atom": 101}, "notes_on_the_results": {"notes": ["DFT reaches this structure both by itself and after a learned potential has taken the relaxation's first steps. No distortion of lower symmetry was looked for, except any that an order of spins or orbitals brings, so the crystal may be unstable against one.", "No lower state came from starting with parallel or opposed spins."]}, "run_times": {"relaxation_and_ground_state": ["The learned potential PET-MAD, first guess at the structure, which DFT may not use (9 atoms): 10 s on 4 vCPUs (AMD EPYC).", "r²SCAN single point, 5 runs (9 atoms): from 10 s (60 k-points, spin-polarised) to 17 s (240 k-points, light settings) on 4 vCPUs (AMD EPYC), summing to 63 s.", "r²SCAN single point, 9 runs: from 10 s (9 atoms, 240 k-points, spin-polarised, light settings) to 22 s (18 atoms, 120 k-points, spin-polarised, light settings) on 16 vCPUs (AMD EPYC), summing to 2.2 min.", "r²SCAN relaxation, 4 runs (9 atoms): from 9 s (96 k-points, 6 steps) to 28 s (576 k-points, 7 steps) on 16 vCPUs (AMD EPYC), summing to 68 s.", "r²SCAN single point with band energies (9 atoms, 288 k-points, bands at 386 k-points): 18 s on 16 vCPUs (AMD EPYC).", "r²SCAN single point with density of states (9 atoms, 108 k-points, 864-point k-mesh for the density of states): 10 s on 16 vCPUs (AMD EPYC).", "r²SCAN+SOC single point with density of states (9 atoms, 108 k-points, 864-point k-mesh for the density of states): 36 s on 16 vCPUs (AMD EPYC).", "Together these used 75 vCPU-minutes."]}}